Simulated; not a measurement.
{"film": "amorphous In–Ga oxide (In:Ga = 1:1)", "defect": "one H in an oxygen vacancy", "method": "Plane-wave PAW DFT in VASP 6.6.1, with the potentials In_d, Ga_d_GW, Zn, O and H, at 450 eV, in a periodic amorphous cell of about 72 metal atoms, made self-consistent at the one k-point (¼, ¼, ¼). Each run begins with a rough one in PBEsol, which in a charged cell gives a BRMIX warning, as it starts from neutral atoms. Every run is a single point at a structure that r²SCAN relaxed in our DFT code, in a cell that a learned potential had quenched. A defect's structure is a minimum from a search about one site. It needn't be the lowest there, nor its charge the stable one. The cell has one defect for about 100 O, and a uniform background cancels any charge. Its O are matched to the perfect film's by the least movement, which also names any vacant site, and a distance from the defect is from the nearest of that site and its H. r²SCAN and LAK are meta-GGAs, and HSE06 is a screened hybrid. A quadrupole coupling, as NMR sees it, is C_Q = eQV_zz/h, where V_zz is the largest principal value in size of the electric field gradient at the nucleus, with the atoms at rest and no spin. η is that tensor's asymmetry, from 0 to 1, and near 1 the sign of C_Q means little. Q is 2.85783 for ²H, −25.58 for ¹⁷O, 772 for ¹¹⁵In, 107 for ⁷¹Ga and 122 for ⁶⁷Zn, in mb (Pyykkö, Mol. Phys. 116, 1328, 2018), the last good to 8%. The cores are frozen, so their polarisation is left out. The atoms described are any H, any hydroxyl's O, the nearest metal to any H on metal and, where electrons are trapped, the nearby metal or pair of metals whose spheres gain most s electrons in r²SCAN. Beside an H, those must also match the metals that hold the electrons in our DFT code. If that leaves no O or no metal, the most changed one is added, which is that within 4 Å whose 1s level the defect moves most, up or down. In, Ga and Zn count as bonded to O within 2.65, 2.35 and 2.5 Å, and to H within 2.45, 2.2 and 2.25, and H to O within 1.3.", "film's_making": "The film is modelled by 8 cubic, periodic and stoichiometric cells of 180 atoms, with no surface and no hydrogen of their own. A learned potential cooled each from a melt, at 10 K/ps from 1,900 to 700 K, at no pressure. r²SCAN relaxed the cells to zero pressure, though a cube keeps a shear stress of about 1 GPa, and aged them: it put a vacancy (neutral, and +2) or a proton at each O, or a hydride beside each metal atom, relaxed, undid that and relaxed again, and kept any form that was over 0.04 eV lower with no O–O or metal–metal bond. A wider search can still find lower ones. A sputtered or ALD film isn't made so, and its structure may differ.", "known_errors": "Against PySCF's r²SCAN with all electrons in 11 small molecules, the gradients at In, Ga and Zn were on average 10 to 12% too small with the usual potentials, and 2 to 4% with semicore ones, which free the next s and p shells. With either they were about 4% too small at O, and 3% too large at H. In four cells of amorphous InGaZnO₄, semicore potentials raised In's by 10%, Ga's by 9% and Zn's by 4%. No value here is corrected for that. In five defects' cells with the usual potentials, a cutoff of 600 eV or four k-points moved an element's in r²SCAN by under 1% on average. No larger cell was tried, and no second code has repeated a film.", "lab_check": "Against seven measured couplings of Zn, Ga and O in crystalline oxides and hydroxides, r²SCAN's median miss was 20%, which misses our bar of 15%, LAK's 20% and HSE06's 18%. r²SCAN's were 20 to 26% too small at three Ga, 43% at the one Zn, and up to 17% too large at three O. With semicore potentials, which we tried afterwards, its median miss was 18%. We found none at In or H, or in a film.", "series": "Quadrupole couplings: single H atoms in oxygen vacancies in amorphous In–Ga oxide (In:Ga = 1:1)", "cell": {"name": "cell 4, site 163", "atoms_with_no_defect": "In36 Ga36 O108", "side_Å": 13.31, "film's_density_g/cm³": 6.02}, "charge": "−1", "hydrogen_is": "H on metal", "metals_about_the_vacant_site_in_the_perfect_film": "In3", "atoms_within_4_Å_of_the_defect_or_described_below,_by_their_numbers_in_this_cell,_xyz_in_Å": "the vacant site: -0.05 -0.20 -0.02; H 179: 0.00 0.00 0.00; In 4: -0.88 -1.51 0.46; In 3: -0.32 1.43 -1.32; O 123: 0.19 -2.42 -1.26; O 122: -1.60 2.15 0.18; O 156: 1.16 0.28 -2.49; O 99: 2.14 0.40 1.86; O 157: -2.84 -1.16 0.02; Ga 58: 1.27 -1.54 -2.47; O 142: -1.50 -0.90 2.69; O 136: -2.29 0.88 -2.12; O 72: 2.10 2.55 -0.33; O 172: -0.50 -3.16 1.53; In 30: -3.36 0.81 -0.10; Ga 55: 2.36 2.17 1.44; In 2: 0.61 0.76 3.49; In 23: 3.13 -1.30 1.36; O 160: 0.86 2.61 2.43; O 82: 2.34 -3.02 0.74", "about_this_form": ["A wider search in r²SCAN has since found a lower form at this site and charge.", "In r²SCAN this form's highest filled level lies over the conduction edge or within 0.3 eV of it, so in a larger cell the band may take its electrons.", "Its H is bonded as at charge +1, and metals nearby trap the two further electrons. Except in Ga-rich films with no In, such forms nearly always lie over their site's form at +1 in HSE06, even with the Fermi level at the conduction edge."], "nuclei": [{"nucleus": "²H of atom 179", "is": "an H on metal", "neighbours_(and_how_many_O_each_metal_has)": "In at 1.81 Å (4 O), In at 1.97 Å (4 O); nearest O at 2.69 and 2.74 Å", "C_Q_MHz": {"r²SCAN": 0.064, "LAK": 0.067, "HSE06": 0.066}, "η": {"r²SCAN": 0.17, "LAK": 0.16, "HSE06": 0.17}}, {"nucleus": "¹⁷O of atom 142", "is": "the most changed O within 4 Å", "neighbours_(and_how_many_O_each_metal_has)": "Ga at 1.84 Å (4 O), Ga at 1.85 Å (4 O), In at 2.39 Å (4 O)", "from_the_defect_Å": 3.16, "in_the_perfect_film": "Ga at 1.84 Å (4 O), Ga at 1.91 Å (5 O), In at 2.11 Å (5 O)", "moved_from_there_Å": 0.42, "in_the_perfect_film_in_r²SCAN": {"C_Q_MHz": 6.74, "η": 0.28}, "C_Q_MHz": {"r²SCAN": 5.05, "LAK": 4.84, "HSE06": 5.29}, "η": {"r²SCAN": 0.32, "LAK": 0.3, "HSE06": 0.3}}, {"nucleus": "¹¹⁵In of atom 4", "is": "the nearest metal to an H on metal", "neighbours": "O at 2.00, 2.04, 2.23 and 2.39 Å; H at 1.81 Å; nearest metal Ga at 3.26 Å", "from_the_defect_Å": 1.63, "in_the_perfect_film": "O at 2.05, 2.05, 2.08, 2.10 and 2.22 Å; nearest metal Ga at 3.00 Å", "moved_from_there_Å": 0.66, "in_the_perfect_film_in_r²SCAN": {"C_Q_MHz": 237, "η": 0.24}, "C_Q_MHz": {"r²SCAN": 340, "LAK": 337, "HSE06": 354}, "η": {"r²SCAN": 0.71, "LAK": 0.72, "HSE06": 0.72}}, {"nucleus": "¹¹⁵In of atom 2", "is": "a metal with a share of the trapped electrons", "neighbours": "O at 2.15 and 2.26 Å; nearest metal Ga at 2.87 Å", "from_the_defect_Å": 3.63, "in_the_perfect_film": "O at 2.06, 2.09, 2.11, 2.25 and 2.29 Å; nearest metal Ga at 2.98 Å", "moved_from_there_Å": 1.88, "s_electrons_gained_in_r²SCAN": 0.4, "in_the_perfect_film_in_r²SCAN": {"C_Q_MHz": -245, "η": 0.55}, "C_Q_MHz": {"r²SCAN": -391, "LAK": -392, "HSE06": -410}, "η": {"r²SCAN": 0.68, "LAK": 0.65, "HSE06": 0.66}}], "other_atoms_within_4_Å": {"columns": "the atom (and its neighbours), its distance from the defect in Å, C_Q in MHz in the perfect film in r²SCAN, the same here in r²SCAN, LAK and HSE06, and η here in r²SCAN", "rows": ["In 3 (4 O and 1 H, was 5 O) 1.97 -338 282 280 298 0.73", "O 123 (InGa2) 2.56 6.33 6.32 5.94 6.53 0.36", "O 122 (In3, was In4) 2.69 -1.97 4.55 4.25 4.77 0.31", "O 156 (InGa2) 2.76 5.95 6.14 5.67 6.38 0.20", "O 99 (In2Ga) 2.86 5.62 5.04 4.62 5.19 0.57", "O 157 (In3, was In3Ga) 2.95 1.62 4.61 4.20 4.91 0.37", "Ga 58 (4 O) 3.09 21.1 18.8 18.8 19.8 0.06", "O 136 (In4) 3.24 -1.41 2.25 2.09 2.38 0.74", "O 72 (Ga2) 3.32 -5.54 5.27 4.84 5.48 0.79", "O 172 (In2Ga) 3.38 3.27 4.43 4.12 4.65 0.45", "In 30 (6 O) 3.46 -382 -354 -353 -371 0.33", "Ga 55 (4 O) 3.52 17.9 13.8 13.6 14.2 0.86", "In 23 (4 O) 3.64 321 -312 -307 -336 0.89", "O 160 (InGa2) 3.67 5.12 4.33 -4.00 -4.58 0.97", "O 82 (In2) 3.77 5.78 5.59 5.10 5.91 0.77"]}, "run_times": ["r²SCAN ground state, with core levels and field gradients, in VASP, 2 runs (180 atoms): 800 to 1,027 s each on 16 vCPUs (AMD EPYC, Intel Xeon).", "LAK ground state, with core levels and field gradients, in VASP (180 atoms): 1,235 s on 16 vCPUs (Intel Xeon).", "HSE06 ground state, with core levels and field gradients, in VASP (180 atoms): 3,948 s on 16 vCPUs (Intel Xeon)."]}